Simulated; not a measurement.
{"formula": "Rh2VSn", "space_group": "I4/mmm", "property": "relaxed structure and ground state", "method": {"name": "optB88-vdW", "program": "VASP 6.6.1", "in_general": "The crystal is relaxed with density functional theory in VASP, a plane-wave PAW code, using optB88-vdW, a nonlocal van der Waals functional, with spin. DFT starts from a learned potential's guess (PET-MAD or PET-OMat) where that lies near the starting structure, and from the starting structure too where the guess goes far. A few collinear magnetic orders are tried wherever a moment survives, and the relaxation keeps the starting symmetry unless such an order lowers it. All this is at 0 K, for perfectly ordered crystals, without zero-point energy, spin–orbit coupling or a Hubbard U. VASP gives the energies, forces and stresses, and our own optimiser moves the atoms and the cell, with the stress corrected for the finite cutoff.", "caveats": ["This functional's exchange is a GGA's, which makes a magnetic insulator's gap far too narrow, or closes it. In our test rev-vdW-DF2 gave NiCl₂ 1.0 eV, where HSE06 gave 4.2."]}, "notes": ["This functional's exchange is a GGA's, which makes a magnetic insulator's gap far too narrow, or closes it. In our test rev-vdW-DF2 gave NiCl₂ 1.0 eV, where HSE06 gave 4.2."], "caution": "Some of these results are doubtful; see the notes after them.", "structure": {"cell": {"a": 4.078, "c": 7.391}, "sites": [["Rh", "4d", 0, 0.5, 0.25], ["V", "2a", 0, 0, 0], ["Sn", "2b", 0, 0, 0.5]], "relaxed_in": "optB88-vdW", "starting_structure": "a measured one from the Crystallography Open Database", "before_relaxation": {"space_group": "I4/mmm", "cell": {"a": 4.062, "c": 7.291}, "sites": [["Rh", "4d", 0, 0.5, 0.25], ["V", "2a", 0, 0, 0], ["Sn", "2b", 0, 0, 0.5]]}}, "values": {"volume_Å3_per_atom": 15.36, "density_g_per_cm3": 10.15, "formation_energy_eV_per_atom": -0.381, "band_gap_eV": 0.0, "magnetic_order": "ferromagnetic", "net_spin_moment_μB_per_formula_unit": 1.27, "largest_atomic_spin_moment_μB": 1.14}, "measured": ["Measured at an unlisted temperature: a = 4.062 Å and c = 7.291 Å (Suits, Solid State Communications 18, 423, 1976; COD 1522974). The relaxed volume is 2.2% larger."], "notes_on_the_results": {"notes": ["Relaxed Rh₂VSn: space group I4/mmm, 4 atoms in the primitive cell, 15.36 Å³ per atom, 10.15 g/cm³", "Neighbours: Rh has 4 V at 2.75 Å, 4 Sn at 2.75 Å and 4 Rh at 2.88 Å [cuboctahedron]. V has 8 Rh at 2.75 Å and 4 Sn at 2.88 Å [cuboctahedron]. Sn has 8 Rh at 2.75 Å and 4 V at 2.88 Å [cuboctahedron].", "Formation energy: −0.381 eV per atom, from fcc Rh (space group Fm-3m), bcc V (space group Im-3m) and grey Sn (space group Fd-3m).", "Magnetism: undecided, since the lowest states are too close to rank with confidence. One has opposed spins and no net moment, and the results here are for another, which is ferromagnetic, with a net moment of 1.27 μB per formula unit (μ₀M = 0.241 T). The moments within atomic spheres, whose radii are about 0.4 of each atom's shortest bond and so grow with it, are V 1.14 μB.", "This is the lowest state found from seven collinear starts. On the structure relaxed from parallel spins, rougher runs with fewer k-points give the states these energies in meV per V, by the share of V–V pairs that are opposed: parallel, 0; none at 4.08 Å, all at 4.69 Å and none at 7.40 Å, +0.4; half at 4.08 Å, half at 4.69 Å and all at 7.40 Å, +1.3; 3/4 at 4.08 Å, half at 4.69 Å and half at 7.40 Å, +11.6; all at 4.08 Å, half at 4.69 Å and all at 7.40 Å, +12.8. With each relaxed and with the full k-points, the best other state lies 2.0 meV per V higher. The list leaves out further states, from +19.6 up.", "Band gap (optB88-vdW): none, so it is a metal. The density of states at the Fermi level, averaged over about 0.1 eV, is 0.99 per eV per atom. Its spin polarisation is 72%, in favour of the majority spin."]}, "run_times": {"this_calculation": ["VASP, optB88-vdW single point, 8 runs: from 30 s (4 atoms, 75 k-points, spin-polarised, light settings) to 5.3 min (8 atoms, 972 k-points, spin-polarised) on 16 vCPUs, summing to 15 min.", "VASP, optB88-vdW single point, 2 runs (16 atoms, 128 k-points, spin-polarised, light settings): 5.1 to 7.0 min each on 32 vCPUs.", "The learned potential PET-OMat, finite-difference Hessian to precondition DFT's relaxation, 3 runs: from 7 s to 13 s (both of those: 4 atoms) on 4 vCPUs (AMD EPYC), summing to 30 s.", "VASP, optB88-vdW relaxation, 3 runs (spin-polarised): from 2.9 min (4 atoms, 300 k-points, 3 steps) to 9.6 min (4 atoms, 1,944 k-points, 3 steps) on 16 vCPUs, summing to 18 min.", "VASP, optB88-vdW single point with band energies (4 atoms, 1,944 k-points, bands at 196 k-points, spin-polarised): 2.4 min on 16 vCPUs (AMD EPYC).", "Together these used 16 vCPU-hours."]}}